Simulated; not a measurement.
{"property": "capture of carriers at a defect's level", "host": "zinc-blende GaAs", "formula": "GaAs", "space_group": "F-43m", "defect": "Ga on a site of As next to Te on a site of As", "symbol": "Ga_As–Te_As", "level": "(+1/0)", "series": ["Capture at the levels of Ga_As–Te_As in zinc-blende GaAs", "Capture at the (+1/0) level of Ga_As in zinc-blende GaAs, alone and with a neighbouring defect", "Capture at the (+1/0) level of Te_As in zinc-blende GaAs, alone and with a neighbouring defect"], "method": "Every value is calculated by DFT, and not measured, in our plane-wave PAW DFT code. Each is under its method's name: the screened hybrid HSE06; DD-r²SCAN, which is r²SCAN with a share of 1/ε∞ = 0.086 of unscreened exact exchange; the middle-range hybrid HISS; or plain r²SCAN, whose gap is too narrow. The cell has 216 sites, on r²SCAN's lattice, with one mean-value k-point and smooth cutoffs centred on 300 eV (HSE06 and HISS) and 360 eV (DD-r²SCAN and r²SCAN). The defect's runs and the band edges take large frozen cores for As. Each charge's start came from a search of many sites, shapes and spins in r²SCAN and HSE06, on an earlier build. HSE06 relaxed those starts. To find two states that a downhill path joins, one charge's structure is then given the other charge and relaxed. Each method relaxed both states at those spins, and followed each along the line through the minima, with closed shells kept unpolarised. Lower electronic states were searched for at both minima's structures, and not at the other points. The points take a looser SCF tolerance than the default, which moved a test's energy by under 0.2 meV. Where the carrier leaves its orbital on the defect, the difference of the two curves is extended as a straight line. Levels have Kumagai and Oba's correction (Phys. Rev. B 89, 195205), and count from that method's own band edges. The ions beyond the cell are added, as a second vibration that a point charge displaces, to the relaxation energies, Huang–Rhys factors, light, barriers and cross-sections. Cross-sections follow Alkauskas, Yan and Van de Walle (Phys. Rev. B 90, 075202), on each method's anharmonic curves. All take HSE06's electron–phonon coupling with the bands within 26 meV of the edge, uncorrected for the cell's charge, and a point charge's Sommerfeld factor at HSE06's harmonic mean mass. That analysis is by our own code. There is no spin–orbit coupling, dispersion term, vibrational entropy or narrowing of the gap by vibrations.", "lab_check": {"result": "This kind missed most of the marks that were set before it was compared with measurements. Only its levels passed. The figures are HSE06's, mostly for Si, Ge and GaN, and no gate oxide or silicon nitride was checked.", "levels": "Passed in HSE06 and DD-r²SCAN, and missed in the other two. 55 of 57 were found, and missed by 0.13 eV on average (10% of the gap), and by up to 0.67. DD-r²SCAN's missed by 0.13, HISS's by 0.18 and r²SCAN's by 0.28. Differences within a host missed by 0.14 eV, which is 90% of their mean size, though those over 0.2 eV had the right sign in 93% of pairs. The only three in oxides (Ga₂O₃ and ZnO) were all about 0.4 eV too shallow (34 to 71% of their depth). HSE06's gaps of GaN and AlN are 8% too narrow, and the other hybrids' 5 to 16% too wide. Oxides' gaps may be further off.", "relaxation_energies": "Missed. 20 were too large by 0.17 eV on average (53% of the measured mean), as an offset and not a factor, and the other hybrids' were larger still. In GaN about 0.07 eV of that comes from how the measured ones are defined. Changes within a host were good to 28%, and those over 0.1 eV had the right sign in 96% of pairs. Ten phonon energies were 37% too low, largely as they leave out the ions beyond the cell.", "light": "Missed. All 16 energies were too low, by 0.45 eV on average (17%; DD-r²SCAN's missed by 12% and HISS's by 11%) and by up to 1.3 in ZnO, though changes over 0.2 eV within a host all had the right sign. Ten widths in GaN were within 11% on average, but their order was unreliable.", "cross_sections": "Missed badly. 30 of 44 got a value. The 16 that release under three times their relaxation energy were off by a median factor of 10, and by up to 10⁵. The other 14 were off by a median factor of about 6,000, and by up to 10¹⁰ or more, nearly all too low, as were all 7 at attractive centres.", "barriers": "Missed. The cross-sections' own had a value for only 11, which missed by 0.02 eV on average, or as much as their size. Of the 16 classical barriers on the curves, 8 were under 0.1 eV, and the rest were 0.12 to 2.3 eV. So a high barrier or a small cross-section here doesn't show that the real capture is slow."}, "known_error": "A random sample, of 69 levels of 25 defects, was repeated in HSE06 in a cell about twice as large, at one k-point. In gaps over 2 eV the levels moved by 0.3% of the gap on average, the relaxation energies by 1.5% of their mean and the barriers by 5% of theirs. In narrower gaps those were 1.3%, 7% and 27%, the last mostly in a few cases. Cross-sections typically moved under twofold, but at worst by over 10⁵ (in Ge). By the later, fuller set of those repeats, about one in nine distances between the minima, and one in seven Huang–Rhys factors, moved by 10% or more. Searching 26 crossings in all coordinates changed their barriers by about 20% of their mean, and lowered 5 by over 0.1 eV. In a small cell, VASP's HSE06 repeated 172 sums of the two relaxation energies to 0.3% of their mean in the wider gaps, and to 0.5% in the narrower. In one more it ended in another electronic state, and was 55% higher. A barrier that rests on an extended curve is rough. Searching 61 defects again, with three times the random moves, found a lower state at 7 of their 183 stable charges (4%).", "definitions": "Q is the mass-weighted distance along the straight line from the higher charge's minimum (x = 0) to the lower's (x = 1). A charge's relaxation energy is its energy at the other's structure above its own minimum. Its phonon energy is from the cell's curvature along Q about that minimum, and its Huang–Rhys factor counts the phonons in its relaxation. A barrier on the curves is the least classical energy at which the two states meet, with the carrier at its band's edge. Tunnelling or a crossing off the line can make a real activation energy far lower, and a repulsive centre's field adds to it. Marcus's is (released − λ)²/4λ, for the mean relaxation energy λ, where the two are within twofold. A capture is inverted if it releases more than the final charge's relaxation energy. Light's energies are vertical ones, between the level and that band's edge. They're given where they lie in the gap and both charges keep the carrier on the defect, and don't show that it glows. A width is at half height, for a Gaussian. It takes one vibration along the line for all those in the cell, and so is narrower than they would give wherever soft and stiff ones both take part. A cross-section is for direct capture by many phonons alone, into one final structure, and is the coefficient over √(3kT/m), with the density-of-states mass. It leaves out capture through excited or hydrogen-like states, other vibrations, Auger capture and light, so a real one can be far larger. The carrier is taken to be in its band, though many oxides trap holes by themselves. A host's atom between the sites, with an empty site beside it, has sometimes just swung aside by about 1 Å, with its bonds whole. A small v is a vacancy.", "notes_with_values_in_HSE06_unless_they_name_another_method": ["Some of these results are doubtful; see the notes after them."], "band_gap_eV": {"HSE06": 1.35, "DD-r²SCAN": 1.35, "HISS": 1.72, "r²SCAN": 0.96}, "level_above_valence_band_eV": {"HSE06": 0.27, "DD-r²SCAN": 0.2, "HISS": 0.42, "r²SCAN": 0.06}, "distance_between_the_minima_u½Å": {"HSE06": 3.38, "DD-r²SCAN": 2.92, "HISS": 3.94, "r²SCAN": 2.01}, "longest_move_of_an_atom_Å": {"HSE06": 0.3, "DD-r²SCAN": 0.25, "HISS": 0.37, "r²SCAN": 0.12}, "part_of_each_relaxation_energy_from_ions_beyond_the_cell_eV": 0.01, "states": [{"charge": 1, "net_spin_μB": 0, "structure_in_HSE06": "One Ga lies on a 4-fold site of As, with 4 Ga at 2.39 to 3.03 Å. One Te lies on a 4-fold site of As, with 4 Ga at 2.68 to 2.78 Å. Those two atoms are 3.76 Å apart.", "relaxation_energy_eV": {"HSE06": 0.21, "DD-r²SCAN": 0.14, "HISS": 0.33, "r²SCAN": 0.08}, "phonon_energy_meV": {"HSE06": 12, "DD-r²SCAN": 11, "HISS": 14, "r²SCAN": 11}, "Huang_Rhys_factor": {"HSE06": 16.0, "DD-r²SCAN": 12.0, "HISS": 23.0, "r²SCAN": 6.1}}, {"charge": 0, "net_spin_μB": 1, "structure_in_HSE06": "One Ga lies on a 4-fold site of As, with 4 Ga at 2.38 to 2.56 Å. One Te lies on a 4-fold site of As, with 4 Ga at 2.67 to 2.77 Å. Those two atoms are 3.95 Å apart.", "relaxation_energy_eV": {"HSE06": 0.44, "DD-r²SCAN": 0.35, "HISS": 0.6, "r²SCAN": 0.14}, "phonon_energy_meV": {"HSE06": 20, "DD-r²SCAN": 20, "HISS": 21, "r²SCAN": 17}, "Huang_Rhys_factor": {"HSE06": 21.0, "DD-r²SCAN": 17.0, "HISS": 28.0, "r²SCAN": 7.9}}], "electron_capture": {"reaction": "Ga_As–Te_As(+1) + e⁻ → Ga_As–Te_As(0)", "centre": "attractive", "energy_released_eV": {"HSE06": 1.08, "DD-r²SCAN": 1.15, "HISS": 1.3, "r²SCAN": 0.9}, "barrier_rests_on_an_extended_curve_in": "HSE06, DD-r²SCAN and HISS", "barrier_on_the_curves_eV": {"HSE06": 0.16, "DD-r²SCAN": 0.27, "HISS": "0.2 to 0.3, by where the extension begins", "r²SCAN": 0.41}, "Marcus's_barrier_eV": {"HISS": 0.38, "r²SCAN": 1.44}, "emitted_light_eV": {"HSE06": 0.64, "DD-r²SCAN": 0.8, "HISS": 0.71, "r²SCAN": 0.76}, "its_width_at_0_K_eV": {"HSE06": 0.22, "DD-r²SCAN": 0.21, "HISS": 0.24, "r²SCAN": 0.13}, "absorbed_light_that_frees_the_carrier_eV": {"HSE06": 1.29, "DD-r²SCAN": 1.29, "HISS": 1.63}, "doubts_on_the_cross_section": "An attractive centre often captures much faster through its hydrogen-like states.", "direct_multiphonon_cross_section_at_300_K_cm²": {"HSE06": 1.4e-18, "DD-r²SCAN": 3.8e-20, "r²SCAN": 4.3e-22}, "its_range_among_the_hybrids_in_decades": 1.6, "in_HSE06": {"coupling_eV_per_u½Å": 0.0015, "coupling_taken_at": "Ga_As–Te_As(0)", "Sommerfeld_factor_at_300_K": 3.2, "coefficient_at_300_K_cm³_per_s": 6.8e-11, "cross_section_cm²": {"150 K": 3.7e-20, "450 K": 5.5e-18}, "its_activation_energy_near_300_K_eV": 0.11}}, "hole_capture": {"reaction": "Ga_As–Te_As(0) + h⁺ → Ga_As–Te_As(+1)", "centre": "neutral", "energy_released_eV": {"HSE06": 0.27, "DD-r²SCAN": 0.2, "HISS": 0.42, "r²SCAN": 0.06}, "barrier_rests_on_an_extended_curve_in": "HSE06, DD-r²SCAN and HISS", "barrier_on_the_curves_eV": {"HSE06": 0.01, "DD-r²SCAN": 0.01, "HISS": 0.02, "r²SCAN": 0.0}, "Marcus's_barrier_eV": {"HISS": 0.0, "r²SCAN": 0.01}, "emitted_light_eV": {"HSE06": 0.06, "DD-r²SCAN": 0.06, "HISS": 0.09}, "absorbed_light_that_frees_the_carrier_eV": {"HSE06": 0.71, "DD-r²SCAN": 0.54, "HISS": 1.01, "r²SCAN": 0.19}, "doubts_on_the_cross_section": "A value over 7.3e-14 cm² passes what s-wave scattering allows at 300 K, so it only shows that the capture is very fast.", "direct_multiphonon_cross_section_at_300_K_cm²": {"HSE06": 1.1e-13, "DD-r²SCAN": 9.2e-14, "HISS": 1e-13, "r²SCAN": 4.5e-14}, "its_range_among_the_hybrids_in_decades": 0.1, "in_HSE06": {"coupling_eV_per_u½Å": 0.026, "coupling_taken_at": "Ga_As–Te_As(+1)", "Sommerfeld_factor_at_300_K": 1.0, "coefficient_at_300_K_cm³_per_s": 1.6e-06, "cross_section_cm²": {"150 K": 1.5e-13, "450 K": 8.4e-14}, "its_activation_energy_near_300_K_eV": -0.01}}, "agreement_between_methods": {"the_level_lies": {"in the gap's lower half": "HSE06, DD-r²SCAN, HISS and r²SCAN"}, "the_lower_barrier_on_the_curves_is": {"the hole's": "HSE06, DD-r²SCAN and r²SCAN"}, "the_electron's_capture_is": {"inverted": "HSE06, DD-r²SCAN, HISS and r²SCAN"}, "the_hole's_capture_is": {"inverted": "HSE06, DD-r²SCAN and HISS", "not inverted": "r²SCAN"}, "range_of_λ_among_the_hybrids_as_percent_of_its_mean": 64}, "atoms_in_HSE06": {"orbital_that_takes_the_carrier": "By Löwdin's projections at x = 0.5 and one k-point, which can make like atoms differ, it has 23% on Ga1 (mostly p), 21% on Ga8 (mostly p) and 5% on As1 (mostly p), and 13% on the half of the atoms that is furthest from the defect.", "bonds_and_near_distances_that_change_most_Å_from_+1_to_0": ["Ga8–Ga1 3.031 → 2.556", "Ga8–As2 2.407 → 2.452", "As1–Ga9 2.510 → 2.464", "Ga8–As1 2.419 → 2.464", "Ga8–As3 2.401 → 2.445", "Ga10–As2 2.495 → 2.458"], "columns": "atom | place at x = 0, in Å from the defect's middle | move to x = 1, in Å | moments at x = 0 and 1, in μB | Bader charges likewise", "nearest_atoms": ["Ga1 | 0.12 -1.33 -1.33 | -0.10 -0.10 -0.10 | 0.00 0.23 | 0.04 -0.02", "Te1 | -0.12 1.33 1.33 | 0.00 0.03 0.03 | 0.00 0.05 | -0.59 -0.60", "Ga2 | 1.33 -2.91 -0.01 | -0.02 0.04 -0.02 | 0.00 0.01 | 0.55 0.55", "Ga3 | 1.32 -0.04 -2.94 | -0.01 -0.02 0.05 | 0.00 0.02 | 0.55 0.55", "Ga4 | -1.76 -0.26 -0.25 | 0.06 0.01 0.02 | 0.00 0.05 | 0.51 0.51", "Ga5 | 1.46 2.92 -0.15 | 0.00 0.00 0.01 | 0.00 0.00 | 0.79 0.79", "Ga6 | 1.46 -0.14 2.92 | 0.00 0.01 0.00 | 0.00 0.00 | 0.80 0.79", "Ga7 | -1.61 2.92 2.92 | 0.01 0.01 0.01 | 0.00 0.01 | 0.79 0.79", "Ga8 | -1.74 -3.02 -3.04 | 0.19 0.17 0.17 | 0.00 0.21 | 0.70 0.61", "As1 | -0.02 -4.23 -4.23 | -0.04 -0.01 -0.02 | 0.00 0.07 | -0.79 -0.79", "As2 | -2.92 -4.26 -1.36 | 0.01 0.01 -0.05 | 0.00 0.04 | -0.79 -0.80", "As3 | -2.94 -1.35 -4.28 | 0.01 -0.05 0.01 | 0.00 0.04 | -0.79 -0.81", "Ga9 | -1.49 -5.66 -5.67 | 0.01 0.00 0.00 | 0.00 0.02 | 0.80 0.81", "Ga10 | -4.34 -5.68 -2.84 | 0.01 0.01 0.01 | 0.00 0.02 | 0.80 0.81"]}, "curves_in_HSE06": {"columns": "x | Q in u½Å | the cell's energy in eV above its own minimum, of Ga_As–Te_As(+1) | of Ga_As–Te_As(0). Brackets mark a point that the curve leaves out, as one charge's electrons are changing their state there or before it, and a dash one that wasn't obtained.", "points": ["-3.14 | -10.61 | 2.596 | –", "-2.35 | -7.96 | 1.410 | –", "-1.61 | -5.43 | 0.624 | (1.764)", "-0.84 | -2.85 | 0.160 | (1.160)", "0.00 | 0.00 | 0.000 | 0.425", "0.25 | 0.84 | 0.013 | 0.255", "0.50 | 1.69 | 0.049 | 0.122", "0.75 | 2.53 | 0.109 | 0.033", "1.00 | 3.38 | 0.196 | 0.000", "1.53 | 5.16 | (0.532) | 0.196", "1.89 | 6.38 | (0.999) | 0.649", "2.24 | 7.57 | – | 1.603", "2.46 | 8.31 | – | 2.668"]}, "host_crystal": {"primitive_cell_Å": ["2.8340 -2.8341 0.0000", "-2.8340 0.0000 -2.8340", "2.8340 2.8341 0.0000"], "supercell_matrix": [[3, 6, 3], [3, 0, 3], [3, 0, -3]], "nearest_image_Å": 17, "means_over_directions_in_r²SCAN": {"optical_permittivity": 11.67, "static_permittivity": 13.6, "mean_longitudinal_optical_phonon_meV": 36}, "masses_of_one_band_and_valley_in_HSE06": {"electron": {"density_of_states": 0.061, "harmonic_mean": 0.061}, "hole": {"density_of_states": 0.58, "harmonic_mean": 0.13}}}, "notes_on_the_results": {"notes_with_values_in_HSE06_unless_they_name_another_method": ["In the search for starts Ga_As–Te_As(+1) had another spin within 0.1 eV, so its spin is undecided.", "In r²SCAN the search's lowest Ga_As–Te_As(+1) had a net spin of 2 μB, but that method's values here are at HSE06's spin.", "In HISS the range of the electron's barrier includes an extension from a point at which two orbitals seem to mix, which tends to be too high.", "In this host bonds that should be equal can come out slightly unequal. "]}, "run_times": ["HSE06 relaxation and search for lower electronic states in our DFT code, 3 runs (216 atoms): 30 to 43 s each on one H100.", "HSE06 in our DFT code: both charges' relaxations, the points of both curves, and the searches for lower electronic states (216 atoms): 299 s on one H100.", "HSE06 relaxation of the perfect supercell, and band edges in the primitive cell, in our DFT code (216 atoms): 13 s on one H200.", "HSE06 electron–phonon couplings with the band edges in our DFT code (216 atoms): 170 s on one H100.", "DD-r²SCAN in our DFT code: both charges' relaxations, the points of both curves, and the searches for lower electronic states (216 atoms): 409 s on one H100.", "DD-r²SCAN relaxation of the perfect supercell, and band edges in the primitive cell, in our DFT code (216 atoms): 17 s on one H100.", "HISS in our DFT code: both charges' relaxations, the points of both curves, and the searches for lower electronic states (216 atoms): 366 s on one H100.", "HISS relaxation of the perfect supercell, and band edges in the primitive cell, in our DFT code (216 atoms): 24 s on one H100.", "r²SCAN in our DFT code: both charges' relaxations, the points of both curves, and the searches for lower electronic states (216 atoms): 2,349 s on 32 vCPUs (Intel Xeon 6975P-C).", "r²SCAN relaxation of the perfect supercell, and band edges in the primitive cell, in our DFT code (216 atoms): 34 s on 32 vCPUs (AMD EPYC)."]}